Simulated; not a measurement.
{"formula": "NiPt2Cu2", "space_group": "C2/m", "property": "Bader charges", "method": {"name": "r²SCAN, with Bader's analysis of the density", "program": "our DFT code", "known_error": "In our tests on over 100 crystals, our DFT code's and VASP's mean charges of an element differed by 0.01 e in the median, and by about 0.3 e at most, in perchlorates, where our DFT code's match a calculation with all the electrons."}, "notes": ["A Bader charge is not an oxidation state: in a salt it's usually smaller, and in an alloy it also counts how the atoms share the space.", "Our own script averages the atoms' charges, and gives any maximum of the density on a bond between two like atoms of a non-metal or metalloid to those atoms.", "Electrons between the atoms, as in an electride, count as an atom's unless the density has a maximum there.", "The values leave out spin–orbit coupling.", "The remaining notes are on the crystal's structure and ground state.", "r²SCAN can give a metal moments that are too large, or that the real one lacks, and can choose the wrong order."], "structure": {"cell": {"a": 8.161, "b": 3.786, "c": 5.773, "beta": 133.15}, "sites": [["Ni", "2a", 0, 0, 0], ["Pt", "4i", 0.4048, 0, 0.1982], ["Cu", "4i", 0.1967, 0, 0.5921]], "relaxed_in": "r²SCAN", "starting_structure": "a calculated one from the Alexandria database"}, "values": {"mean_charges_e": {"Ni": 0.36, "Pt": -0.48, "Cu": 0.3}, "mean_basin_volumes_Å3": {"Ni": 10.4, "Pt": 16.9, "Cu": 10.5}}, "ground_state": {"method": "r²SCAN", "program": "our DFT code", "energy_above_hull_meV_per_atom": 47, "magnetic_order": "ferromagnetic"}, "run_times": {"this_property": ["Our DFT code, r²SCAN single point with Bader charges (5 atoms, 1,296 k-points, spin-polarised): 56 s on 16 vCPUs (Intel Xeon)."]}}